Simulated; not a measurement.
{"material": "amorphous Si₄₃N₃₄C₂₃ at 2.397 g/cm³", "family": "covalent amorphous films", "design": {"base": "Si", "second": "C", "second_percent": 23, "third": "N", "third_percent": 34, "fourth": null, "fourth_percent": 0, "packing": 83}, "nominal_atomic_percent": {"C": 23.0, "N": 34.0, "Si": 43.0}, "method": "One cell of this glass, which learned potentials quenched from the melt and DFT then relaxed. One cell's values scatter about the glass's. Springs hindered gas molecules from forming while it was hot, and where there is Si they also hinder any O from bonding to C or H. The density is an input. So fast a quench leaves far more dangling bonds than a real film has, and the composition may really crystallise or unmix. VASP then calculated the cells in r²SCAN+rVV10 at one k-point, without spin. A cell counts as relaxed if no force is over 0.15 eV/Å. A learned potential proposes how the ions follow a strain or a field, and directions in which it slides are pinned. That can leave one cell's modulus a fifth too high. The moduli are Voigt's averages, an upper bound. Neighbours are counted within 0.4 Å of the sum of their covalent radii but not across four-membered rings, and their means are over the atoms other than hydrogen. The mean bond length averages each kind of bond's median, and leaves out bonds to hydrogen. The formation energy is from the elements' crystals and molecules, whose runs had their own cutoff and k-meshes, with no correction. The electrons' responses are plain r²SCAN's. The spectrum is of independent electrons on a finer mesh, with the empty bands raised by HSE06's shift. The index is at 633 nm, from ε∞ in a finite field, with that spectrum's dispersion. A defect's absorption can pull a cell's index below √ε∞.", "check_against_measurements": {"summary": "Against measurements on deposited films, at their measured densities, this method's mean error, and its root-mean-square error in a change, were: Young's modulus 15% high and 31% (9 cases, and 4 with no value); index 31% high and 76% (10 cases, and 7 with no value); dielectric constant κ 4% low and 23% (13 cases, and 1 with no value). Over amorphous materials of all sorts, they were 1% high and 2% for 50 bond lengths, and 1% high and 13% for 53 coordination numbers. The index did no better than predicting no change. No formation energy or thermal conductivity was compared.", "properties": {"Young's modulus": {"bar": "missed, with an error in a change of 31%, against a bar of 22% and 143% for predicting no change", "least_change_taken_as_resolved": "37%"}, "dielectric constant κ": {"bar": "missed, with an error in a change of 23%, against a bar of 15% and 40% for predicting no change", "least_change_taken_as_resolved": "27%"}, "mean bond length": {"bar": "missed, with an error in a change of 2.7% among films, against a bar of 2% and 22% for predicting no change", "least_change_taken_as_resolved": "4%"}, "mean coordination number": {"bar": "missed, with an error in a change of 13% (15% among films), against a bar of 10% and 69% for predicting no change", "least_change_taken_as_resolved": "17%"}}, "failed": {"refractive index": "an error in a change of 76%, against a bar of 3.5% and 18% for predicting no change"}}, "atoms_in_the_cell": {"C": 23, "N": 34, "Si": 43}, "density_g_per_cm3": 2.397, "youngs_modulus_gpa": 186.015, "mean_coordination": 3.5, "mean_bond_length_angstrom": 1.828, "formation_energy_ev_per_atom": -0.408, "pressure_gpa": -9.806, "bulk_modulus_gpa": 93.385, "shear_modulus_gpa": 79.629, "electronic_dielectric_constant": 4.821, "hse06_gap_between_levels_at_gamma_ev": 1.965, "failures": [], "structure_from_the_learned_potential": {"cubic_cell_side_angstrom": 11.074, "positions_angstrom": {"C": [[10.85, 4.027, 2.576], [6.386, 4.347, 5.098], [2.503, 5.371, 1.344], [2.306, 7.89, 9.943], [8.031, 4.915, 1.263], [10.521, 10.244, 5.595], [9.435, 3.122, 5.469], [5.672, 1.409, 7.348], [2.982, 0.665, 8.957], [9.427, 0.135, 3.247], [1.46, 3.053, 10.005], [2.822, 3.655, 9.727], [1.395, 8.868, 9.326], [5.302, 3.776, 2.069], [7.912, 2.456, 3.0], [10.652, 9.401, 0.887], [5.265, 6.397, 0.351], [0.811, 7.001, 3.3], [1.175, 2.351, 7.26], [3.65, 5.567, 3.977], [4.096, 9.461, 7.743], [8.237, 1.301, 9.102], [0.41, 3.597, 10.744]], "N": [[0.804, 2.059, 4.688], [9.126, 7.646, 2.241], [3.51, 0.094, 2.983], [0.437, 10.782, 5.924], [6.551, 6.486, 3.208], [6.098, 7.853, 8.956], [7.962, 0.429, 5.279], [2.416, 6.566, 9.667], [3.645, 3.847, 6.435], [7.881, 8.68, 4.555], [5.212, 1.988, 4.547], [8.496, 0.716, 7.978], [9.447, 1.043, 0.865], [0.006, 0.448, 9.73], [3.216, 0.583, 5.818], [0.973, 1.078, 2.017], [5.41, 2.432, 10.154], [10.726, 6.316, 0.707], [6.7, 9.782, 6.888], [5.36, 7.504, 5.627], [2.582, 2.827, 2.825], [10.217, 3.142, 10.698], [5.142, 9.522, 1.205], [3.711, 1.597, 0.667], [6.427, 1.009, 1.175], [3.326, 8.582, 10.551], [7.754, 10.102, 1.092], [6.085, 10.685, 9.693], [2.893, 6.608, 6.723], [9.141, 5.86, 4.42], [5.213, 9.983, 4.319], [3.526, 8.113, 2.371], [8.139, 7.52, 10.973], [0.952, 4.793, 5.306]], "Si": [[2.567, 6.729, 2.831], [0.155, 3.245, 5.819], [8.053, 0.721, 1.854], [8.328, 4.47, 5.118], [5.462, 6.029, 4.516], [8.837, 10.159, 4.595], [4.351, 9.649, 2.768], [6.313, 1.364, 9.189], [1.735, 6.047, 8.027], [6.227, 3.056, 3.571], [5.191, 2.976, 6.037], [2.983, 9.835, 9.216], [5.339, 2.276, 0.834], [6.56, 7.197, 10.344], [6.298, 9.015, 5.334], [2.481, 3.74, 7.798], [4.011, 0.328, 7.357], [2.749, 5.174, 5.557], [0.279, 9.876, 10.267], [6.309, 5.39, 1.707], [4.077, 7.817, 6.754], [8.779, 8.846, 0.923], [3.299, 5.402, 10.73], [0.634, 4.885, 1.05], [8.16, 7.161, 3.638], [5.888, 9.407, 8.423], [2.725, 1.279, 2.018], [6.256, 10.528, 0.398], [10.6, 0.123, 1.819], [10.939, 7.641, 1.895], [9.013, 3.641, 2.034], [0.885, 2.547, 3.042], [1.219, 1.511, 8.947], [8.843, 1.68, 4.389], [9.746, 1.531, 10.338], [3.509, 4.239, 2.551], [7.22, 0.367, 6.801], [4.345, 0.473, 4.451], [9.004, 6.289, 0.797], [3.69, 2.055, 10.085], [4.337, 8.062, 0.81], [11.002, 5.521, 3.989], [1.598, 1.157, 5.872]]}}, "structure_relaxed_by_dft": {"cubic_cell_side_angstrom": 11.074, "positions_angstrom": {"C": [[10.89, 4.051, 2.602], [6.403, 4.331, 5.081], [2.546, 5.381, 1.353], [2.282, 7.874, 9.93], [8.064, 4.897, 1.157], [10.531, 10.224, 5.678], [9.44, 3.12, 5.439], [5.667, 1.425, 7.325], [2.958, 0.692, 8.957], [9.477, 0.104, 3.294], [1.352, 3.091, 10.049], [2.772, 3.665, 9.72], [1.375, 8.902, 9.378], [5.334, 3.768, 2.047], [7.976, 2.421, 2.914], [10.653, 9.404, 0.929], [5.324, 6.414, 0.359], [0.832, 6.985, 3.3], [1.179, 2.368, 7.259], [3.661, 5.546, 3.983], [4.085, 9.474, 7.753], [8.235, 1.326, 9.107], [0.389, 3.619, 10.885]], "N": [[0.801, 2.042, 4.683], [9.127, 7.643, 2.256], [3.518, 0.094, 2.962], [0.447, 10.778, 5.983], [6.575, 6.459, 3.202], [6.159, 7.879, 8.975], [7.971, 0.429, 5.285], [2.347, 6.551, 9.659], [3.67, 3.857, 6.465], [7.863, 8.666, 4.562], [5.236, 1.983, 4.525], [8.483, 0.698, 8.003], [9.41, 0.903, 0.863], [0.007, 0.493, 9.781], [3.231, 0.591, 5.808], [0.97, 1.074, 2.015], [5.389, 2.456, 10.124], [10.761, 6.342, 0.731], [6.674, 9.785, 6.872], [5.35, 7.499, 5.62], [2.606, 2.815, 2.82], [10.17, 3.111, 11.028], [5.092, 9.541, 1.162], [3.703, 1.607, 0.653], [6.423, 1.015, 1.129], [3.337, 8.544, 10.514], [7.69, 10.062, 1.175], [6.063, 10.697, 9.676], [2.856, 6.619, 6.702], [9.155, 5.856, 4.412], [5.205, 9.974, 4.296], [3.542, 8.102, 2.35], [8.2, 7.554, 10.967], [0.965, 4.777, 5.297]], "Si": [[2.595, 6.717, 2.838], [0.154, 3.243, 5.816], [8.018, 0.702, 1.875], [8.338, 4.461, 5.079], [5.469, 6.009, 4.51], [8.825, 10.145, 4.612], [4.343, 9.643, 2.74], [6.305, 1.377, 9.171], [1.457, 6.13, 7.953], [6.279, 3.041, 3.535], [5.196, 2.974, 6.026], [2.971, 9.862, 9.238], [5.34, 2.289, 0.81], [6.622, 7.206, 10.352], [6.281, 9.003, 5.329], [2.441, 3.816, 7.801], [4.011, 0.339, 7.36], [2.758, 5.176, 5.59], [0.27, 9.902, 10.306], [6.363, 5.378, 1.67], [4.028, 7.825, 6.717], [8.775, 8.853, 0.962], [3.253, 5.388, 10.686], [0.69, 4.937, 1.122], [8.166, 7.147, 3.65], [5.88, 9.405, 8.415], [2.717, 1.281, 1.998], [6.241, 10.53, 0.38], [10.607, 0.087, 1.844], [10.942, 7.66, 1.923], [9.178, 3.559, 1.723], [0.904, 2.561, 3.047], [1.186, 1.55, 8.954], [8.874, 1.672, 4.367], [9.724, 1.52, 10.406], [3.54, 4.232, 2.553], [7.203, 0.365, 6.796], [4.349, 0.477, 4.43], [9.034, 6.296, 0.781], [3.671, 2.081, 10.074], [4.356, 8.033, 0.779], [11.005, 5.487, 3.984], [1.613, 1.174, 5.881]]}}, "run_times": ["melt and quenches on learned NEPs in LAMMPS, and an anneal on PET-MAD-S 1.6, 6 runs (100 atoms): 3,856 to 4,401 s each on 4 vCPUs (AMD EPYC, Intel Xeon).", "r²SCAN+rVV10 relaxation in VASP, 6 runs (100 atoms): 387 to 4,501 s each on 16 vCPUs (AMD EPYC, Intel Xeon).", "r²SCAN response to a field in VASP, with no result, 2 runs: 91 to 93 s each on 16 vCPUs (AMD EPYC).", "r²SCAN+rVV10 elastic constants in VASP, 6 runs (100 atoms): 861 to 1,676 s each on 16 vCPUs (AMD EPYC, Intel Xeon).", "HSE06 levels in VASP, 4 runs (100 atoms): 170 to 1,177 s each on 16 vCPUs (AMD EPYC, Intel Xeon).", "r²SCAN optical spectrum in VASP, 4 runs (100 atoms): 576 to 1,031 s each on 16 vCPUs (AMD EPYC).", "r²SCAN response to a field in VASP, 2 runs (100 atoms): 959 to 1,262 s each on 16 vCPUs (AMD EPYC, Intel Xeon).", "r²SCAN response to a field in VASP (again, by damped steps, as the Born charges had missed their sum rule) (100 atoms): 5,055 s on 16 vCPUs (AMD EPYC).", "r²SCAN+rVV10 force constants in VASP (100 atoms): 468 s on 16 vCPUs (Intel Xeon).", "r²SCAN response to a field in VASP (again, by damped steps, as the Born charges had missed their sum rule), with no result: 10,491 s on 16 vCPUs (AMD EPYC)."]}